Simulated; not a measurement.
{"formula": "ZrMo2O8", "space_group": "C2/m", "property": "lattice thermal conductivity", "of": {"temperature_K": 300}, "method": {"name": "the phonons' Boltzmann equation with three-phonon, four-phonon and isotope scattering, and wave-like tunnelling between branches, on forces from r²SCAN+rVV10", "program": "The DFT code, phono3py 4.13 and FourPhonon 1.3, with our own scripts for the force constants", "known_error": "In our test of r²SCAN near 300 K on 7 crystals with such strongly damped phonons, it was typically a factor of 1.4 from the measured value, and mostly too low."}, "notes": ["The crystal is taken as perfectly ordered, and any mixing of its elements on one kind of site, as in a solid solution, would usually lower the conductivity, and greatly if their masses differ widely.", "The conductivity is a mean over directions, for the perfect lattice as it is at 0 K, whether or not that survives to this temperature.", "The force constants were fitted to the forces in 128 randomly displaced supercells, with Born charges found by perturbation theory with r²SCAN.", "The strongest bonds set the cubic forces' share, which says little of a loosely held atom.", "The carriers' medians are weighted by the heat that each mode carries, and that of the free path needn't be the product of the other two. These medians follow whichever modes still carry the heat, so more scattering can raise them.", "Branches are counted from the lowest at each wavevector.", "The phonons' mesh has 810 wavevectors, and a listed mode's share of the heat is that of all its equivalent wavevectors together. The modes nearest Γ also stand for the longer waves that the mesh misses, so their shares, and those of the lowest frequencies, depend on the mesh. The four-phonon rates are sampled at random, so the lifetime and share of a mode that is scattered mostly that way can be far off.", "Tunnelling between branches is in the conductivity, and is left out of the shares of the heat and of the medians. Tunnelling isn't calculated again for any figure in grains, with one isotope or without four-phonon scattering.", "The grains' walls are taken to scatter every phonon.", "Wavevectors q are in the reciprocal axes of the conventional cell.", "The remaining notes are on the crystal's structure and ground state.", "In a wide-gap oxide of Ti, V, Nb, Ta, Mo or W, the gap in r²SCAN+rVV10 is typically 0 to 15% below the measured edge of absorption, by our tests."], "caution": "Some of these results are doubtful; see the notes after them.", "values": {"conductivity_W_per_m_K": 2.1, "conductivity_by_axis_W_per_m_K": {"a": 2.1, "b": 2.8, "c": 1.5}, "isotopically_pure_conductivity_W_per_m_K": 2.1, "conductivity_in_100_nm_grains_W_per_m_K": 1.9, "lattice_thermal_diffusivity_mm2_per_s": 0.99, "isochoric_heat_capacity_MJ_per_m3_K": 2.16, "heat_carriers": {"median_free_path_nm": 7.9, "median_speed_km_per_s": 2.4, "median_lifetime_ps": 3.2, "percent_of_heat_capacity_that_carries_half_the_heat": 1.6}, "frequency_below_which_heat_is_carried_cm-1": {"50%": 56, "90%": 280}, "percent_of_heat_by_frequency_cm-1": {"0 to 50": 45, "50 to 100": 25, "100 to 150": 7, "150 to 200": 7, "200 to 250": 4, "250 to 300": 4, "300 to 350": 3, "350 to 400": 1, "over 400": 4}, "percent_of_heat_by_branch": {"1": 17, "2": 29, "3": 23, "4": 3, "5": 2, "6": 1, "7 to 33": 25}, "modes_that_carry_the_most_heat": [{"branch": 3, "at": "q = (0, 1/9, 1/9)", "equivalent_wavevectors": 4, "frequency_cm-1": 43, "speed_km_per_s": 5.1, "lifetime_ps": 9.4, "percent_of_heat": 3.0}, {"branch": 3, "at": "q = (0, 1/9, 0)", "equivalent_wavevectors": 2, "frequency_cm-1": 36, "speed_km_per_s": 5.5, "lifetime_ps": 15, "percent_of_heat": 2.9}, {"branch": 3, "at": "q = (1/5, 1/9, 0)", "equivalent_wavevectors": 4, "frequency_cm-1": 47, "speed_km_per_s": 5.1, "lifetime_ps": 8.2, "percent_of_heat": 2.6}, {"branch": 2, "at": "q = (0, 1/9, 0)", "equivalent_wavevectors": 2, "frequency_cm-1": 22, "speed_km_per_s": 3.6, "lifetime_ps": 28, "percent_of_heat": 2.4}, {"branch": 2, "at": "q = (1/5, 0, 0)", "equivalent_wavevectors": 2, "frequency_cm-1": 20, "speed_km_per_s": 3.2, "lifetime_ps": 26, "percent_of_heat": 2.0}, {"branch": 3, "at": "q = (1/5, 0, −1/9)", "equivalent_wavevectors": 2, "frequency_cm-1": 36, "speed_km_per_s": 3.8, "lifetime_ps": 21, "percent_of_heat": 1.9}, {"branch": 2, "at": "q = (0, 0, 1/9)", "equivalent_wavevectors": 2, "frequency_cm-1": 17, "speed_km_per_s": 3.1, "lifetime_ps": 27, "percent_of_heat": 1.9}, {"branch": 2, "at": "q = (1/5, 1/9, −1/9)", "equivalent_wavevectors": 4, "frequency_cm-1": 27, "speed_km_per_s": 2.4, "lifetime_ps": 25, "percent_of_heat": 1.6}], "heat_capacity_weighted_anharmonic_linewidth_percent_of_frequency": 5.0, "cubic_forces_at_classical_thermal_displacements_percent_of_harmonic": 14, "four_phonon_percent_of_heat_carrying_phonons_scattering": 23, "tunnelling_percent_of_conductivity": 20}, "structure": {"cell": {"a": 9.713, "b": 6.024, "c": 5.383, "beta": 94.35}, "sites": [["Zr", "2a", 0, 0, 0], ["Mo", "4i", 0.3452, 0, 0.3172], ["O", "4i", 0.1612, 0, 0.284], ["O", "4i", 0.3882, 0, 0.6325], ["O", "8j", 0.107, 0.2446, 0.8243]], "relaxed_in": "r²SCAN+rVV10", "starting_structure": "a calculated one from the Materials Project"}, "ground_state": {"method": "r²SCAN+rVV10", "program": "dft", "energy_above_hull_meV_per_atom": 26, "magnetic_order": "none"}, "notes_on_the_results": {"notes": ["The conductivity would be 29% higher without four-phonon scattering, and 1% lower in the relaxation-time approximation.", "Our own correction for the longest sound waves, which phono3py's mesh samples poorly, gives 9% of the conductivity.", "At 300 K its phonons are strongly damped. Heat then also shifts their frequencies, which is left out, and can change the value by a third or more.", "A separate calculation of its harmonic spectrum, by frozen waves, found no imaginary mode at its own wavevectors.", "The remaining notes are on the crystal's structure and ground state.", "The crystal's relaxation moved far from the starting structure.", "The crystal lies 26 meV per atom above another structure of this formula, a measured one (COD 1540280) in space group C2/c."]}, "run_times": {"this_property": ["Drawing of randomly displaced supercells: 2 s on 4 vCPUs (AMD EPYC).", "r²SCAN+rVV10 single point, 30 runs: from 8 s (33 atoms, 6 k-points) to 19 s (44 atoms, 6 k-points) on 4 vCPUs, summing to 6.3 min.", "r²SCAN+rVV10 single point, 102 runs: from 5 s (55 atoms, 4 k-points) to 13 s (44 atoms, 12 k-points) on 16 vCPUs (AMD EPYC), summing to 14 min.", "r²SCAN DFPT permittivity and Born charges with their ground state (11 atoms, 72 k-points, further k-points of its own for the field's response): 10 s on 16 vCPUs (AMD EPYC).", "phono3py and FourPhonon, phonon Boltzmann transport with three-phonon scattering and randomly sampled four-phonon processes, after a fit of force constants to given forces (11 atoms, 810 three-phonon q-points): 4.7 min on 16 vCPUs (Intel Xeon).", "Together these used 5.4 vCPU-hours."]}}